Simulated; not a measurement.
{"material": "amorphous B₅₆La₂₆Si₁₈ oxide", "family": "silicate glasses and oxynitrides", "design": {"base": "B", "second": "Si", "second_percent": 18, "third": "La", "third_percent": 26, "fourth": null, "fourth_percent": 0, "nitrogen": 0}, "nominal_atomic_percent": {"B": 21.62, "La": 10.04, "O": 61.39, "Si": 6.95}, "method": "One cell of this glass, which learned potentials quenched from the melt and DFT then relaxed. One cell's values scatter about the glass's. Springs kept the hot anions from pairing. So fast a quench leaves more disorder than a real glass has, and the composition may really crystallise or unmix. VASP then calculated the cells in r²SCAN+rVV10 at one k-point, without spin. A cell counts as relaxed if no force is over 0.15 eV/Å. A learned potential proposes how the ions follow a strain or a field, and directions in which it slides are pinned. That can leave one cell's modulus a fifth too high. The moduli are Voigt's averages, an upper bound. Neighbours are counted within 1.32 times the cation's usual distance to its three nearest anions, and their means are over the cations. The mean bond length averages each kind of bond's median. The formation energy is from the elements' crystals and molecules, whose runs had their own cutoff and k-meshes, with no correction. The electrons' responses are plain r²SCAN's. The spectrum is of independent electrons on a finer mesh, with the empty bands raised by HSE06's shift. Tauc's line is fitted where α is 30,000 to 200,000 per cm, and no gap is given where it ends well below the cells' lowest transitions. The index is at 633 nm, from ε∞ in a finite field, with that spectrum's dispersion.", "check_against_measurements": {"summary": "Against measurements on dense films and bulk glasses of oxides and oxynitrides, this method's mean error, and its root-mean-square error in a change, were: density 1% low and 5% (45 cases); Young's modulus 18% low and 21% (29 cases); index 1% high and 3% (34 cases); dielectric constant κ 3% low and 37% (76 cases); Tauc gap 13% low and 23% (31 cases, and 1 with no value). Over amorphous materials of all sorts, they were 1% high and 2% for 50 bond lengths, and 1% high and 13% for 53 coordination numbers. No formation energy or thermal conductivity was compared.", "properties": {"density": {"bar": "met", "least_change_taken_as_resolved": "12%"}, "Young's modulus": {"bar": "missed, with an error in a change of 21% (23% among films), against a bar of 11% and 64% for predicting no change", "least_change_taken_as_resolved": "26%"}, "refractive index": {"bar": "missed, with an error in a change of 4.1% among films, against a bar of 3.5% and 19% for predicting no change", "least_change_taken_as_resolved": "7%"}, "dielectric constant κ": {"bar": "missed, with an error in a change of 37% (45% among films), against a bar of 15% and 90% for predicting no change", "least_change_taken_as_resolved": "57%"}, "Tauc gap": {"bar": "missed, with an error in a change of 23%, against a bar of 9% and 39% for predicting no change", "least_change_taken_as_resolved": "26%"}, "mean bond length": {"bar": "missed, with an error in a change of 2.7% among films, against a bar of 2% and 22% for predicting no change", "least_change_taken_as_resolved": "4%"}, "mean coordination number": {"bar": "missed, with an error in a change of 13% (15% among films), against a bar of 10% and 69% for predicting no change", "least_change_taken_as_resolved": "17%"}}}, "atoms_in_the_cell": {"B": 22, "La": 10, "O": 62, "Si": 7}, "density_g_per_cm3": 3.422, "youngs_modulus_gpa": 56.127, "mean_coordination": 4.308, "mean_bond_length_angstrom": 1.908, "formation_energy_ev_per_atom": -2.976, "bulk_modulus_gpa": 42.571, "shear_modulus_gpa": 21.92, "failures": [], "structure_from_the_learned_potential": {"cubic_cell_side_angstrom": 11.111, "positions_angstrom": {"B": [[1.062, 0.741, 4.095], [0.522, 6.163, 3.476], [7.054, 8.544, 10.69], [9.634, 4.18, 9.775], [9.099, 2.064, 8.809], [3.863, 10.69, 10.591], [1.773, 5.387, 5.534], [3.609, 4.382, 9.469], [10.217, 2.529, 0.222], [8.646, 10.784, 9.052], [3.865, 1.786, 0.973], [8.041, 1.846, 1.275], [1.909, 2.813, 8.971], [3.683, 7.64, 6.096], [4.109, 1.919, 3.472], [7.146, 3.013, 6.407], [4.793, 6.391, 4.021], [7.425, 9.054, 7.64], [5.427, 3.988, 7.86], [5.956, 3.197, 0.877], [10.93, 2.889, 7.481], [3.153, 0.634, 8.523]], "La": [[6.494, 6.683, 6.299], [2.807, 2.533, 5.816], [3.594, 7.784, 9.643], [9.341, 1.327, 4.252], [10.137, 7.742, 9.27], [5.687, 10.418, 1.835], [3.025, 4.837, 1.545], [9.321, 9.754, 1.063], [5.906, 0.219, 6.27], [6.999, 5.742, 10.226]], "O": [[3.686, 0.824, 7.316], [1.762, 10.778, 1.389], [10.982, 8.121, 0.408], [7.07, 9.851, 11.074], [1.026, 6.087, 6.461], [8.44, 0.807, 2.02], [3.298, 2.999, 3.544], [7.701, 1.854, 6.034], [9.47, 5.492, 9.759], [6.495, 4.402, 0.809], [4.071, 9.544, 0.123], [7.775, 10.353, 8.065], [11.009, 1.442, 0.507], [8.566, 8.246, 4.997], [10.654, 3.493, 10.457], [6.119, 5.093, 8.127], [1.28, 5.301, 4.214], [2.42, 8.227, 5.956], [2.303, 1.536, 9.16], [6.687, 2.03, 1.111], [5.947, 5.775, 4.336], [4.18, 7.298, 7.303], [6.35, 9.054, 6.806], [4.226, 0.804, 11.093], [1.332, 7.872, 8.446], [4.293, 1.258, 2.276], [0.675, 1.319, 5.242], [1.521, 8.495, 2.456], [8.093, 7.926, 7.976], [7.46, 10.703, 4.613], [2.425, 2.183, 1.006], [4.01, 6.131, 2.959], [7.757, 4.217, 6.253], [4.643, 1.368, 4.618], [0.709, 6.096, 2.111], [3.438, 10.596, 9.254], [3.887, 9.65, 2.885], [1.803, 10.72, 3.997], [2.277, 6.938, 0.335], [9.387, 3.682, 4.207], [10.805, 8.208, 6.435], [8.218, 7.798, 10.888], [10.399, 3.739, 6.594], [8.436, 1.033, 9.353], [9.757, 10.118, 3.531], [1.125, 3.117, 7.858], [2.884, 4.765, 5.87], [5.964, 7.854, 10.194], [4.584, 3.044, 0.734], [7.586, 9.016, 2.593], [8.715, 3.368, 9.096], [9.579, 10.051, 9.655], [4.443, 7.449, 4.959], [10.756, 7.085, 3.966], [4.148, 5.378, 10.174], [9.328, 6.002, 5.843], [5.882, 2.976, 7.002], [4.194, 3.705, 8.393], [0.608, 1.409, 2.928], [10.222, 1.854, 8.045], [8.949, 2.712, 0.695], [2.342, 3.864, 9.751]], "Si": [[1.21, 7.651, 6.866], [2.342, 9.867, 2.687], [1.089, 7.498, 1.253], [1.23, 1.186, 1.421], [9.266, 4.386, 5.611], [8.312, 9.499, 3.945], [9.923, 7.41, 5.308]]}}, "structure_relaxed_by_dft": {"cubic_cell_side_angstrom": 11.096, "positions_angstrom": {"B": [[1.068, 0.736, 4.112], [0.502, 6.14, 3.461], [7.043, 8.566, 10.656], [9.638, 4.186, 9.774], [9.087, 2.073, 8.785], [3.844, 10.668, 10.588], [1.781, 5.392, 5.512], [3.614, 4.379, 9.482], [10.201, 2.512, 0.23], [8.63, 10.784, 9.044], [3.847, 1.781, 0.968], [8.016, 1.845, 1.274], [1.898, 2.823, 8.979], [3.692, 7.635, 6.084], [4.109, 1.911, 3.472], [7.134, 3.003, 6.393], [4.812, 6.375, 3.989], [7.431, 9.036, 7.623], [5.421, 3.974, 7.859], [5.936, 3.191, 0.868], [10.919, 2.896, 7.459], [3.139, 0.622, 8.526]], "La": [[6.494, 6.656, 6.286], [2.844, 2.542, 5.836], [3.593, 7.784, 9.636], [9.331, 1.326, 4.268], [10.135, 7.745, 9.259], [5.685, 10.401, 1.845], [3.009, 4.815, 1.57], [9.312, 9.755, 1.063], [5.891, 0.199, 6.275], [6.987, 5.756, 10.233]], "O": [[3.711, 0.808, 7.327], [1.752, 10.738, 1.402], [10.959, 8.121, 0.421], [7.052, 9.874, 11.047], [1.032, 6.106, 6.426], [8.414, 0.806, 2.028], [3.321, 3.013, 3.548], [7.694, 1.835, 6.045], [9.476, 5.502, 9.775], [6.484, 4.394, 0.802], [4.074, 9.527, 0.142], [7.78, 10.341, 8.039], [10.978, 1.409, 0.516], [8.532, 8.229, 4.986], [10.65, 3.476, 10.455], [6.127, 5.077, 8.126], [1.281, 5.287, 4.194], [2.432, 8.235, 5.931], [2.299, 1.543, 9.14], [6.66, 2.018, 1.104], [5.97, 5.761, 4.301], [4.182, 7.308, 7.3], [6.345, 9.033, 6.801], [4.204, 0.805, 11.068], [1.334, 7.885, 8.421], [4.275, 1.249, 2.272], [0.701, 1.334, 5.261], [1.523, 8.454, 2.476], [8.103, 7.906, 7.955], [7.415, 10.678, 4.59], [2.402, 2.169, 1.011], [4.025, 6.148, 2.921], [7.746, 4.207, 6.227], [4.642, 1.352, 4.616], [0.682, 6.071, 2.092], [3.388, 10.558, 9.26], [3.889, 9.625, 2.903], [1.796, 10.693, 4.009], [2.268, 6.927, 0.331], [9.379, 3.667, 4.184], [10.793, 8.221, 6.4], [8.21, 7.822, 10.862], [10.396, 3.746, 6.565], [8.416, 1.047, 9.336], [9.744, 10.1, 3.543], [1.115, 3.141, 7.867], [2.899, 4.776, 5.856], [5.967, 7.873, 10.132], [4.56, 3.04, 0.728], [7.576, 8.99, 2.573], [8.723, 3.385, 9.075], [9.563, 10.055, 9.664], [4.457, 7.415, 4.954], [10.724, 7.065, 3.948], [4.166, 5.382, 10.173], [9.312, 5.996, 5.835], [5.86, 2.973, 6.978], [4.194, 3.686, 8.407], [0.606, 1.398, 2.939], [10.197, 1.856, 8.005], [8.929, 2.705, 0.692], [2.344, 3.872, 9.765]], "Si": [[1.214, 7.669, 6.838], [2.339, 9.832, 2.707], [1.08, 7.477, 1.254], [1.215, 1.163, 1.43], [9.257, 4.382, 5.587], [8.288, 9.482, 3.934], [9.899, 7.406, 5.291]]}}, "run_times": ["melt and quench on the learned potential PET-MAD-S 1.6 (with VASP's single points, to correct its pressure), 6 runs (101 atoms): 3,944 to 6,365 s each on 4 vCPUs (AMD EPYC, Intel Xeon).", "r²SCAN+rVV10 relaxation in VASP, 6 runs (101 atoms): 315 to 1,045 s each on 16 vCPUs (AMD EPYC, Intel Xeon).", "r²SCAN response to a field in VASP, 4 runs (101 atoms): 1,094 to 2,344 s each on 16 vCPUs (AMD EPYC, Intel Xeon).", "r²SCAN+rVV10 force constants in VASP, 4 runs (101 atoms): 788 to 1,355 s each on 16 vCPUs (AMD EPYC, Intel Xeon).", "r²SCAN+rVV10 elastic constants in VASP, 6 runs (101 atoms): 1,079 to 1,410 s each on 16 vCPUs (AMD EPYC, Intel Xeon).", "HSE06 levels in VASP, 4 runs (101 atoms): 135 to 265 s each on 16 vCPUs (AMD EPYC, Intel Xeon).", "r²SCAN optical spectrum in VASP, 4 runs (101 atoms): 467 to 1,040 s each on 16 vCPUs (AMD EPYC, Intel Xeon).", "r²SCAN response to a field in VASP (again, by damped steps, as the Born charges had missed their sum rule) (101 atoms): 2,265 s on 16 vCPUs (AMD EPYC)."]}